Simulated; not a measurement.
{"formula": "AlZr6N4", "space_group": "Cmcm", "property": "relaxed structure and formation energy", "method": {"name": "r²SCAN", "program": "dft", "known_error": "On compounds other than oxides and halides in our tests, it missed measured formation enthalpies by 0.06 eV per atom and volumes by 1.6% on average. Its competing phases and elements may have used any of our builds. Put on one zero, their energies agreed within 0.13 meV per atom in nine of ten, but about one magnetic run in fifty ended in another state."}, "notes": ["A learned potential took the relaxation's first steps, and DFT finished it. No distortion of lower symmetry was looked for, except any that an order of spins or orbitals brings, so the crystal may be unstable against one.", "The hull is built from a list of measured and predicted phases of these elements, in the same method. Most of those were relaxed by a learned potential and then loosely by DFT, which in a few left the potential's cell as it was.", "In our tests the cohesive energies of 22 transition metals missed by 0.4 eV per atom on average, and a compound carries its elements' errors in proportion.", "The states at the Fermi level are averaged over about 0.1 eV.", "A label such as Zr1 counts that element's sites, in the structure's order.", "The formation energy is relative to fcc Al, ω-Zr (lower in r²SCAN than its usual form) and N₂ molecules.", "Our list of phases has no other structure of this formula, so none was compared."], "values": {"formation_energy_eV_per_atom": -1.512, "energy_above_hull_meV_per_atom": 51, "cohesive_energy_eV_per_atom": 6.68, "band_gap_eV": 0.0, "states_at_fermi_level_per_eV_per_atom": 0.37, "unenhanced_sommerfeld_coefficient_mJ_per_K2_per_mol_of_atoms": 0.88, "density_g_per_cm3": 6.61, "volume_Å3_per_atom": 14.4, "magnetic_order": "none", "dimensions_of_bonding": 3, "is_polar": false, "nearest_neighbours_Å": {"Zr–N": 2.23, "Al–Zr": 2.73}, "neighbours": {"Al": "9 Zr (6 at 2.73 to 2.78 and 3 at 3.16 to 3.35 Å) and 2 Al at 3.32 Å", "Zr1": "6 N (2 at 2.29 and 4 at 2.34 Å) and 12 Zr at 3.09 to 3.36 Å [ZrN₆ octahedron]", "Zr2": "2 N at 2.34 Å (154° apart), 3 Al (2 at 2.73 and 1 at 3.35 Å) and 10 Zr (4 at 3.12, 2 at 3.32 and 4 at 3.46 Å)", "Zr3": "5 N (1 at 2.27, 2 at 2.29 and 2 at 2.38 Å), 12 Zr at 3.11 to 3.46 Å and 1 Al at 3.16 Å", "Zr4": "3 N (1 at 2.23 and 2 at 2.26 Å), 2 Al at 2.78 Å and 10 Zr at 3.09 to 3.53 Å", "N1": "6 Zr (2 at 2.26, 3 at 2.29 and 1 at 2.34 Å)", "N2": "6 Zr at 2.23 to 2.38 Å"}, "lowest_mixture_of_other_formulas": [{"formula": "ZrN", "space_group": "P6_3/mmc", "share_of_atoms": 0.545, "formation_energy_eV_per_atom": -1.953, "structure_is_from": "our own calculations"}, {"formula": "Zr3AlN", "space_group": "Cmcm", "share_of_atoms": 0.455, "formation_energy_eV_per_atom": -1.095, "structure_is_from": "the Materials Project"}], "energy_above_that_mixture_meV_per_atom": 51}, "structure": {"cell": {"a": 3.317, "b": 11.029, "c": 17.318}, "sites": [["Al", "4c", 0, 0.1629, 0.25], ["Zr", "4a", 0, 0, 0], ["Zr", "4c", 0, 0.8595, 0.25], ["Zr", "8f", 0, 0.2761, 0.0826], ["Zr", "8f", 0, 0.4617, 0.6482], ["N", "8f", 0, 0.0922, 0.6182], ["N", "8f", 0, 0.3613, 0.5368]], "relaxed_in": "r²SCAN", "before_relaxation": {"source": "a calculated one from the Alexandria database", "space_group": "Cmcm", "cell": {"a": 3.337, "b": 11.111, "c": 17.387}, "sites": [["Al", "4c", 0, 0.1612, 0.25], ["Zr", "4a", 0, 0, 0], ["Zr", "4c", 0, 0.859, 0.25], ["Zr", "8f", 0, 0.2771, 0.0812], ["Zr", "8f", 0, 0.4621, 0.6475], ["N", "8f", 0, 0.0929, 0.6195], ["N", "8f", 0, 0.361, 0.5377]]}}, "notes_on_the_results": {"notes": ["Through its 2 to 6 N, each Zr shares edges with 0 to 12 Zr, and corners with 6 to 10 Zr (Zr–N–Zr 85 to 178°). That count leaves out Al.", "The ZrN in the mixture lies 16 meV per atom below a measured form, which is in space group Fm-3m (COD 1538058).", "No lower state came from starting with parallel or opposed spins."]}, "run_times": {"relaxation_and_ground_state": ["The learned potential PET-MAD, first guess at the structure, which DFT may not use (22 atoms): 14 s on 4 vCPUs (AMD EPYC).", "r²SCAN single point, 2 runs (22 atoms): 18 s (96 k-points, light settings) and 35 s (40 k-points, spin-polarised) on 4 vCPUs (AMD EPYC).", "r²SCAN single point, 10 runs: from 12 s (22 atoms, 96 k-points, spin-polarised, light settings) to 88 s (44 atoms, 48 k-points, spin-polarised, light settings) on 16 vCPUs (AMD EPYC), summing to 4.7 min.", "r²SCAN relaxation (22 atoms, 160 k-points, 6 steps): 25 s on 16 vCPUs (AMD EPYC).", "r²SCAN single point with band energies (22 atoms, 160 k-points, bands at 143 k-points): 20 s on 16 vCPUs (AMD EPYC).", "Together these used 92 vCPU-minutes."]}}